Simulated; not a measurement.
{"formula": "Nb2Ni3Ga", "space_group": "Fmmm", "property": "orbital make-up of the electronic states", "method": {"name": "r²SCAN, with Löwdin's projections of the states", "program": "our DFT code", "known_error": "In our tests on 61 crystals, our DFT code and VASP agreed within 0.05 eV on a centre and 1 point on a share nine times in ten, but another choice of orbitals often changes a share by 10 to 60% of itself, and typically moves a centre by 0.1 eV, or by 0.3 for an early metal's d and 0.7 for a metal's p."}, "notes": ["Our DFT code projects the states on free atoms' orbitals, made orthogonal by Löwdin's method, and our own script averages over energy, so counts and shares are approximate.", "A shell's centre is the mean energy of the middle 80% of its filled states, over all its element's atoms, and its marks are the means around their 10% and 90% points. Its count includes its share of the bonds, so a formally empty shell has one too.", "Energies are from the Fermi level, and states are counted down to −12 eV, or −17 for Nb 4d, Ga 4s and Ga 4p. A shell may have gaps between its marks, so its centre is a mean and needn't be a level. Weight in a distant band can pull a mark far out, and the centre too.", "Densities of states are of both spins, and are converged to about 5%, except beside narrow peaks and in dips. Those at the Fermi level are averaged over about 0.1 eV, so beside a steep edge they take in its tail.", "The rest of the states lies in shells that aren't named, such as most elements' outer s, or in no orbital, as between the atoms. Most metals' empty p shells aren't projected on, so their neighbours' counts and shares take in part of that weight."], "caution": "The crystal's structure or ground state is in some doubt; see the notes after the results.", "values": {"filled_shells": {"Nb 4d": {"electrons_per_atom": 4.4, "centre_eV": -2.6, "lower_mark_eV": -5.2, "upper_mark_eV": -0.6}, "Ni 3d": {"electrons_per_atom": 8.8, "centre_eV": -2.0, "lower_mark_eV": -3.5, "upper_mark_eV": -0.8}, "Ga 4s": {"electrons_per_atom": 1.1, "centre_eV": -7.65, "lower_mark_eV": -9.1, "upper_mark_eV": -3.3}, "Ga 4p": {"electrons_per_atom": 2.5, "centre_eV": -3.47, "lower_mark_eV": -5.8, "upper_mark_eV": -0.9}}, "states_at_the_fermi_level_per_eV_per_atom": 0.56, "mean_states_per_eV_per_atom_in_ranges_from_the_fermi_level": {"−1.5 to 0 eV": 1.39, "−0.3 to 0 eV": 0.59, "0 to 0.3 eV": 0.48, "0 to 1.5 eV": 0.57}, "shares_at_the_fermi_level_percent": {"Ni 3d": 46, "Nb 4d": 40, "Ga 4p": 5, "Ga 4s": 1, "the rest": 8}, "states_at_the_fermi_level_per_eV_per_atom_of_its_element": {"Nb 4d": 0.67, "Ni 3d": 0.51, "Ga 4s": 0.033, "Ga 4p": 0.18}}, "structure": {"cell": {"a": 5.238, "b": 8.404, "c": 14.556}, "sites": [["Nb", "8f", 0.25, 0.25, 0.25], ["Nb", "8g", 0.2442, 0, 0], ["Ni", "8i", 0, 0, 0.1683], ["Ni", "16m", 0, 0.2484, 0.4161], ["Ga", "8i", 0, 0, 0.3346]], "relaxed_in": "r²SCAN", "starting_structure": "a calculated one from the Alexandria database"}, "ground_state": {"method": "r²SCAN", "program": "our DFT code", "energy_above_hull_meV_per_atom": 56, "magnetic_order": "none"}, "notes_on_the_results": {"notes": ["Within 1.5 eV of the Fermi level the density of states, per eV and atom and averaged over about 0.1 eV, is highest (2.42) at the lower end of that range. Within 1.5 eV of the Fermi level it is lowest (0.43) at +0.30 eV.", "The remaining notes are on the crystal's structure and ground state.", "Another structure of this formula, one from the Materials Project in space group P6_3/mmc, lies 33 meV per atom below the crystal."]}, "run_times": {"this_property": ["Our DFT code, r²SCAN single point with density of states (12 atoms, 8×8×8 k-mesh, 16×16×16 k-mesh for the density of states): 69 s on 16 vCPUs (Intel Xeon)."]}}